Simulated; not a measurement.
{"formula": "CuAs2O4", "space_group": "P4_2/mbc", "property": "the elastic constants, and the bulk, shear and Young's moduli", "method": {"name": "small strains, starting from the crystal as relaxed in r²SCAN+D3", "program": "our DFT code", "run_in": "r²SCAN+D3", "as_run": ["Our DFT code strained the relaxed crystal, in r²SCAN+D3."], "by_quantity": ["bulk modulus: r²SCAN+D3, Hill's mean"], "in_general": "The cell is strained slightly along each independent direction, its atoms are relaxed, and the elastic constants are read from the stresses, in the ground state's own method and magnetic order. The moduli are Hill's means for a dense polycrystal at 0 K. They say how a perfect crystal gives at first, and nothing of when it yields or breaks. Our DFT code, VASP or ABINIT gives the forces and stresses, and our own scripts fit the constants to them. Outside our DFT code they also relax the atoms, and they correct VASP's stress for its cutoff."}, "notes": ["Our DFT code strained the relaxed crystal, in r²SCAN+D3."], "caution": "Some of these results are doubtful; see the notes after them.", "structure": {"cell": {"a": 8.568, "c": 5.528}, "sites": [["Cu", "4d", 0, 0.5, 0.25], ["As", "8h", 0.1596, 0.2001, 0], ["O", "8g", 0.2015, 0.7015, 0.25], ["O", "8h", 0.1249, 0.4033, 0]], "relaxed_in": "r²SCAN+D3", "starting_structure": "a measured one from the Crystallography Open Database"}, "values": {"bulk_modulus_in_GPa": 42, "shear_modulus_in_GPa": 18, "Young's_modulus_in_GPa": 47}, "notes_on_the_results": {"notes": ["Elastic constants in GPa (atoms relaxed under strains of about 1%, x along a and y in the plane of a and b): C₁₁ = 42.9, C₁₂ = 36.4, C₁₃ = 22.0, C₃₃ = 170, C₄₄ = 17.6, C₆₆ = 30.6.", "A polycrystal, by Hill's mean: bulk modulus 42.1 GPa, shear modulus 17.7 GPa, Young's modulus 46.6 GPa, Poisson's ratio 0.32. The crystal is so anisotropic that the mean is only a rough guide, since Reuss's and Voigt's bounds put the shear modulus between 10.5 and 24.9 GPa."]}, "run_times": {"this_calculation": ["Our DFT code, r²SCAN+D3 relaxation in a fixed cell for the elastic constants, 5 runs (28 atoms, 54 k-points, spin-polarised): from 10 s (1 step) to 82 s (6 steps) on 16 vCPUs, summing to 4.0 min."]}}